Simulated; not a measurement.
{"formula": "C9H5ClN2OS", "space_group": "P-1", "property": "band gap", "method": {"name": "HSE06, without phonons or spin–orbit coupling, but for the values that name the coupling", "program": "dft", "known_error": "In our tests on crystals of molecules or rare-gas atoms, HSE06's gap was 2 to 4.6 eV narrower than our G₀W₀'s and 3.8 narrower than one measured band gap, though 0.3 above one edge of absorption."}, "notes": ["Coordinates of k are in the reciprocal axes of the conventional cell."], "structure": {"cell": {"a": 4.429, "b": 9.115, "c": 11.934, "alpha": 110.66, "beta": 95.78, "gamma": 94.18}, "sites": [["C", "2i", 0.043, 0.2591, 0.4704], ["C", "2i", 0.0833, 0.2732, 0.8655], ["C", "2i", 0.0977, 0.3335, 0.389], ["C", "2i", 0.079, 0.7153, 0.7239], ["C", "2i", 0.117, 0.6095, 0.1379], ["C", "2i", 0.1846, 0.8656, 0.5542], ["C", "2i", 0.3021, 0.8396, 0.7481], ["C", "2i", 0.332, 0.9714, 0.1727], ["C", "2i", 0.3578, 0.9152, 0.6675], ["H", "2i", 0.0403, 0.6577, 0.7872], ["H", "2i", 0.1147, 0.1993, 0.7741], ["H", "2i", 0.2248, 0.9192, 0.4884], ["H", "2i", 0.2788, 0.4302, 0.4139], ["H", "2i", 0.3036, 0.3328, 0.9168], ["O", "2i", 0.4938, 0.087, 0.1482], ["N", "2i", 0.2777, 0.5146, 0.1361], ["N", "2i", 0.4045, 0.9633, 0.2781], ["S", "2i", 0.0609, 0.8493, 0.0556], ["Cl", "2i", 0.2754, 0.3257, 0.6091]], "relaxed_in": "r²SCAN+rVV10", "starting_structure": "a measured one from the Crystallography Open Database"}, "values": {"band_gap_eV": 4.27, "gap_type": "direct", "valence_top_at": "zone-boundary point k = (0.5, 0, −0.5)", "conduction_bottom_at": "zone-boundary point k = (0.5, 0, −0.5)", "least_direct_gap_eV": 4.27, "band_gap_with_spin_orbit_eV": 4.27}, "ground_state": {"method": "r²SCAN+rVV10", "program": "dft", "energy_above_hull_meV_per_atom": 361, "band_gap_eV": 3.49, "magnetic_order": "none"}, "notes_on_the_results": {"notes": ["Spin–orbit coupling doesn't change the gap in r²SCAN on this structure, and so is taken not to change HSE06's.", "The remaining notes are on the crystal's structure and ground state.", "Its volume ends 7% smaller than in the measured structure from which it began. The calculation leaves out thermal and zero-point expansion."]}, "run_times": {"this_property": ["HSE06 single point with band energies (38 atoms, 20 k-points, bands at 8 k-points): 28 s on 16 vCPUs (AMD EPYC).", "r²SCAN single point, 2 runs (38 atoms): 6 s (30 k-points) and 21 s (96 k-points) on 16 vCPUs (Intel Xeon).", "r²SCAN single point with band energies, 3 runs (38 atoms, 30 k-points): from 7 s (bands at 15 k-points) to 13 s (bands at 108 k-points) on 16 vCPUs (AMD EPYC), summing to 30 s.", "r²SCAN+SOC single point with band energies (38 atoms, 30 k-points, with a search for the band edges over many further k-points): 24 s on 16 vCPUs (AMD EPYC).", "Together these used 29 vCPU-minutes.", "Of these, the runs added for a study of the band edges with spin–orbit coupling (methods run: r²SCAN, r²SCAN+SOC) used 22 vCPU-minutes.", "A calculation may also rest on runs that weren't added for it."]}}